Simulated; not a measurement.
{"formula": "Te3Se", "space_group": "C2/m", "property": "plasma frequency and Fermi velocity", "method": {"name": "r²SCAN+rVV10", "program": "The DFT code and BoltzTraP2 26.3.1", "known_error": "In our tests on 28 metals, its plasma frequencies missed the measured ones by 13% in the median and were mostly too high, most of all in the magnets Fe and FeSn, at 1.7 and 2.6 times the measured."}, "notes": ["BoltzTraP2 interpolated the bands from 3496 irreducible k-points. The sums over the Fermi surface are at 300 K, without spin–orbit coupling. The plasma frequency is Drude's, unscreened. All electrons are taken to have one mean free path λ, which isn't calculated. Correlations that make electrons heavier are left out."], "structure": {"cell": {"a": 7.607, "b": 4.292, "c": 7.832, "beta": 112.33}, "sites": [["Te", "2a", 0, 0, 0], ["Te", "4i", 0.2193, 0, 0.7406], ["Se", "2d", 0, 0.5, 0.5]], "relaxed_in": "r²SCAN+rVV10", "starting_structure": "a calculated one from the Alexandria database"}, "values": {"plasma_frequency_eV": 9.01, "rms_fermi_velocity_1e5_m_per_s": 13.3, "resistivity_times_mean_free_path_1e-16_ohm_m2": 8.41, "lowest_plasma_frequency_eV": 6.11, "highest_plasma_frequency_eV": 10.22, "resistivity_times_mean_free_path_along_best_axis_1e-16_ohm_m2": 6.89, "resistivity_times_mean_free_path_along_worst_axis_1e-16_ohm_m2": 14.6}, "ground_state": {"method": "r²SCAN+rVV10", "program": "dft", "energy_above_hull_meV_per_atom": 98, "magnetic_order": "none"}, "notes_on_the_results": {"notes": ["The plasma frequency is 10.22 eV at 6° from [101], 10.10 along b and 6.11 at 8° from [10−1], with a root mean square of 9.01. On their own k-mesh, these sums have 0.52 states per eV and atom at the Fermi level.", "The resistivity times λ is 6.89 × 10⁻¹⁶ Ω m² at 9° from [101], 7.00 along b and 14.6 at 10° from [10−1], with a harmonic mean of 8.41."]}, "run_times": {"this_property": ["r²SCAN+rVV10 single point with band energies (4 atoms, 405 k-points, bands at 181 k-points): 19 s on 4 vCPUs (AMD EPYC).", "r²SCAN+rVV10 single point with band energies, 7 runs (4 atoms, 405 k-points): from 8 s (bands at 320 k-points) to 19 s (bands at 1,276 k-points) on 16 vCPUs (AMD EPYC), summing to 90 s.", "BoltzTraP2, band interpolation and Boltzmann transport, 3 runs (4 atoms): from 10 s (4 bands, 481 irreducible k-points) to 11 s (5 bands, 1,276 irreducible k-points) on 4 vCPUs (AMD EPYC), summing to 32 s.", "BoltzTraP2, band interpolation and Boltzmann transport (4 atoms, 5 bands, 3,496 irreducible k-points): 28 s on 32 vCPUs (AMD EPYC).", "Together these used 42 vCPU-minutes."]}}